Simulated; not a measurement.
{"formula": "BaSr4In5", "space_group": "P4/mmm", "property": "Bader charges", "method": {"name": "r²SCAN, with Bader's analysis of the density", "program": "our DFT code", "known_error": "In our tests on over 100 crystals, our DFT code's and VASP's mean charges of an element differed by 0.01 e in the median, and by about 0.3 e at most, in perchlorates, where our DFT code's match a calculation with all the electrons."}, "notes": ["Sites are numbered by element in the order of the structure's list, and are given only where an element's atoms differ by 0.05 e or more.", "A Bader charge is not an oxidation state: in a salt it's usually smaller, and in an alloy it also counts how the atoms share the space.", "Our own script averages the atoms' charges, and gives any maximum of the density on a bond between two like atoms of a non-metal or metalloid to those atoms."], "caution": "Some of these results are doubtful; see the notes after them.", "values": {"mean_charges_e": null}, "structure": {"cell": {"a": 4.11, "c": 20.587}, "sites": [["Ba", "1a", 0, 0, 0], ["Sr", "2g", 0, 0, 0.2063], ["Sr", "2g", 0, 0, 0.4016], ["In", "1d", 0.5, 0.5, 0.5], ["In", "2h", 0.5, 0.5, 0.1114], ["In", "2h", 0.5, 0.5, 0.3028]], "relaxed_in": "r²SCAN", "starting_structure": "a calculated one from the Alexandria database"}, "ground_state": {"method": "r²SCAN", "program": "our DFT code", "energy_above_hull_meV_per_atom": 28, "magnetic_order": "antiferromagnetic"}, "notes_on_the_results": {"notes": ["A run for this analysis departs from the ground state's: a moment differs by 0.28 μB. So one of the two isn't converged, or they are in different states. For that reason its figures, which follow, don't count as the crystal's values.", "Bader charges, in e, as each element's mean: Ba +1.11, Sr +1.28 and In −1.25.", "Where an element's atoms differ, their charges by site are: In1 −1.30, In2 −1.20 and In3 −1.27.", "The atoms' regions have mean volumes, in Å³, of: Ba 31.1, Sr 22.1 and In 45.6.", "The remaining notes are on the crystal's structure and ground state.", "Only some starts reach its moments, and DFT often gives such a metal moments that the real one lacks, so this one's may not be real."]}, "run_times": {"this_property": ["Our DFT code, r²SCAN single point with Bader charges, 2 runs (20 atoms, 144 k-points, spin-polarised): 3.2 to 3.9 min each on 16 vCPUs (AMD EPYC)."]}}